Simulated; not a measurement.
{"formula": "C12H14ClN3", "space_group": "P-1", "property": "band gap", "method": {"name": "HSE06, without phonons or spin–orbit coupling, but for the values that name the coupling", "program": "dft", "known_error": ""}, "notes": ["Coordinates of k are in the reciprocal axes of the conventional cell."], "structure": {"cell": {"a": 6.193, "b": 8.099, "c": 11.578, "alpha": 76.26, "beta": 79.25, "gamma": 88.85}, "sites": [["C", "2i", 0.0168, 0.4884, 0.2674], ["C", "2i", 0.0841, 0.4878, 0.1447], ["C", "2i", 0.1162, 0.9677, 0.1222], ["C", "2i", 0.1465, 0.8975, 0.3393], ["C", "2i", 0.1487, 0.4089, 0.3496], ["C", "2i", 0.2732, 0.4068, 0.1058], ["C", "2i", 0.3235, 0.8835, 0.4161], ["C", "2i", 0.341, 0.3312, 0.3109], ["C", "2i", 0.3999, 0.3283, 0.1898], ["C", "2i", 0.4232, 0.8085, 0.1901], ["C", "2i", 0.4591, 0.2743, 0.7236], ["C", "2i", 0.4703, 0.7318, 0.406], ["H", "2i", 0.0145, 0.4477, 0.9193], ["H", "2i", 0.0428, 0.0993, 0.8599], ["H", "2i", 0.0238, 0.7932, 0.3756], ["H", "2i", 0.0611, 1.0176, 0.3363], ["H", "2i", 0.0889, 0.102, 0.1209], ["H", "2i", 0.1019, 0.4132, 0.444], ["H", "2i", 0.2074, 0.9571, 0.0344], ["H", "2i", 0.244, 0.8742, 0.5101], ["H", "2i", 0.323, 0.4057, 0.0111], ["H", "2i", 0.3866, 0.6126, 0.4597], ["H", "2i", 0.3816, 0.2582, 0.5572], ["H", "2i", 0.4246, 1.0002, 0.3858], ["H", "2i", 0.4483, 0.2769, 0.373], ["H", "2i", 0.4787, 0.8041, 0.0963], ["N", "2i", 0.1709, 0.4334, 0.6852], ["N", "2i", 0.2414, 0.8936, 0.2146], ["N", "2i", 0.28, 0.3549, 0.7658], ["Cl", "2i", 0.3598, 0.7726, 0.8567]], "relaxed_in": "r²SCAN+rVV10", "starting_structure": "a measured one from the Crystallography Open Database"}, "values": {"band_gap_eV": 2.46, "gap_type": "indirect, but nearly direct", "valence_top_at": "Γ", "conduction_bottom_at": "zone-boundary point k = (0, 0, 0.5)", "least_direct_gap_eV": 2.47, "least_direct_gap_at": "Γ", "band_gap_with_spin_orbit_eV": 2.46}, "ground_state": {"method": "r²SCAN+rVV10", "program": "dft", "energy_above_hull_meV_per_atom": 255, "band_gap_eV": 1.87, "magnetic_order": "none"}, "notes_on_the_results": {"notes": ["At their nearest, the two edges' k-points lie 0.28 Å⁻¹ apart.", "Spin–orbit coupling doesn't change the gap in r²SCAN on this structure, and so is taken not to change HSE06's.", "The remaining notes are on the crystal's structure and ground state.", "Its volume ends 8% smaller than in the measured structure from which it began. The calculation leaves out thermal and zero-point expansion."]}, "run_times": {"this_property": ["HSE06 single point with band energies (60 atoms, 20 k-points, bands at 6 k-points): 25 s on 32 vCPUs (AMD EPYC).", "r²SCAN single point, 2 runs (60 atoms): 8 s (20 k-points) and 19 s (72 k-points) on 16 vCPUs (AMD EPYC).", "r²SCAN single point with band energies, 2 runs (60 atoms, 20 k-points): 15 s (bands at 29 k-points) and 30 s (bands at 81 k-points) on 16 vCPUs (AMD EPYC).", "r²SCAN+SOC single point with band energies (60 atoms, 20 k-points, with a search for the band edges over many further k-points): 29 s on 16 vCPUs (AMD EPYC).", "Together these used 40 vCPU-minutes.", "Of these, the runs added for a study of the band edges with spin–orbit coupling (methods run: r²SCAN, r²SCAN+SOC) used 27 vCPU-minutes.", "A calculation may also rest on runs that weren't added for it."]}}